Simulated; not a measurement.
{"film": "hydrogenated amorphous carbon (a-C:H) with 36% H", "guest": "Cr", "charge": "0", "method": "Plane-wave PAW DFT in our DFT code, at Γ, in fixed periodic cells with one added atom of the guest. Many starts were proposed by a learned potential, and r²SCAN found every structure here, with a cutoff of 330 eV, coarse grids and a held total spin. Energies are single points at those structures, with a free spin and the program's search for lower electronic states, in r²SCAN, r²SCAN+rVV10 and PBEsol at 570 eV, and in HSE06 and DD-PBE0 at 510 eV. (The cutoffs are smooth, and the program's warnings quote their upper ends, 10% higher.) Another method may prefer another site, spin or path than r²SCAN's. DD-PBE0 is PBE0 with 1/ε∞ of exact exchange, here 0.27. A full shell with a wide gap was tested for a magnetic state only in r²SCAN. There is no spin–orbit coupling, and no thermal or zero-point term. A cell's highest filled and lowest empty Kohn–Sham levels are given where they lie at the guest, shifted for its images, which can put them outside the gap.", "cells": "The film is modelled by 5 periodic cells, with no surface, which were chosen from 12 for a low energy and a wide gap. Each was built from chosen groups, with no dangling bond, by Wooten, Winer and Weaire's bond switching on our own rough springs, at a chosen 1.75 g/cm³, so its chemistry is assumed, and a deposited film has more defects. The learned potential PET-MAD-S 1.6 then relaxed each, with or without a brief anneal, and kept whichever of 20 or more local disturbances lowered it, and r²SCAN+rVV10 relaxed it to zero stress. This record uses 2 of them.", "check_against_measurements": "This film and charge haven't been checked. In the method's main check, which it missed, singly charged ions' barriers in SiO₂ and As₂Se₃ were about a quarter too low. Six looser comparisons were from 56% too low to 31% too high, and four disputed or doubtful measurements were missed by factors of 2 to 9.", "known_errors": "Cells' barriers scatter by a median 21% of their mean. A missed chain leaves a barrier too high, and a missed site too low. Searched twice as hard from another seed, 11 barriers under 2.8 eV moved by a mean of 7% (37% at worst). Higher ones are usually too high: 11 moved by a mean of 12% (39% at worst), mostly downwards. The RPA, at r²SCAN's structures, differed from 113 full shells' barriers by a mean of 4%, and VASP's r²SCAN from 14 barriers by 1%. In cells four times as large, 9 barriers at charge +1 moved by a mean of 1.4%, and 3 other saddles weren't found again. Real films have rarer and deeper traps, and other defects, than a few small cells do.", "film_alone": {"atoms_in_a_cell": {"C": 96, "H": 54}, "density_g_per_cm3": 1.75, "r²SCAN_permittivity_at_Γ_as_a_median_of_three_cells": {"static": 3.82, "optical": 3.73}, "gap_at_Γ_eV": {"r²SCAN": 2.42, "r²SCAN+rVV10": 2.41, "PBEsol": 2.22, "HSE06": 3.15, "DD-PBE0": 4.03}}, "definitions": "A cell's barrier is the highest top on the lowest chain of hops found that takes the guest from its lowest site to a site at least 10 Å away, and counts from the lowest site. The search, in r²SCAN, pulled the guest from the low sites in many directions, ran elastic bands between some of them, converged the saddles that mattered, and relaxed to both sides of each. The other methods were run only at the first site and r²SCAN's one or two highest tops, so they can miss their own highest. It's that atom's own barrier, with no field and no other defect. The charge is the whole cell's, and the barrier has no correction for its images. The film's strain energy is that of its atoms as they stand, with the guest taken away, over the untouched film. Its lasting change compares the last site with the first, each emptied and relaxed. Two of the film's atoms count as bonded up to 0.33 Å over their covalent radii's sum, unless both are Si, Ge, B or P and they share two or more N, O or C neighbours. A bond is listed as broken or made only if their distance also changes by over 0.5 Å, and a metal's contacts with metals, Si or Ge aren't listed.", "this_charge's_mean_energy_over_the_stablest_at_mid-gap_eV": {"r²SCAN": 0.0, "HSE06": 0.0}, "methods_spread_percent_of_r²SCAN's": 16, "methods_agree_on_the_cells'_order": false, "rates": {"about": "log₁₀ of the rate a second of such a move, from each method's mean barrier, with an assumed prefactor of 10¹³ a second, no field, and the film and the charge unchanged. An error of 0.2 eV is 1.5 powers of ten at 400 °C.", "100 °C": {"r²SCAN": -20.9, "r²SCAN+rVV10": -20.6, "PBEsol": -26.0, "HSE06": -23.7, "DD-PBE0": -23.7, "r²SCAN's_slowest_and_fastest_cells": [-21.5, -20.2]}, "400 °C": {"r²SCAN": -5.8, "r²SCAN+rVV10": -5.6, "PBEsol": -8.6, "HSE06": -7.4, "DD-PBE0": -7.4, "r²SCAN's_slowest_and_fastest_cells": [-6.1, -5.4]}}, "by_cell": {"cell 1": {"search": "10 paths that a learned potential proposed, 165 pulls (10 of them drawing together atoms of the film that had lost a bond) and 8 bands met 85 sites and 35 converged saddles, in 9,642 force calls, of which the last 3,753 gained little or nothing.", "r²SCAN": {"lowest_site": {"film's_bonds_changed": {"broken": {"C–C": 1}}, "neighbours_Å": "C 2.11, C 2.13, C 2.23, C 2.24, C 2.49", "guest's_Bader_charge_e": 1.09, "cell's_moment_μB": 4.0, "guest's_Hirshfeld_moment_μB": 3.67, "highest_filled_level": {"over_the_film's_valence_edge_eV": 0.55, "share_on_the_guest": 0.67}, "lowest_empty_level": {"over_the_film's_valence_edge_eV": 2.36, "share_on_the_guest": 0.2}, "film's_strain_energy_eV": 2.19, "atoms_within_3.6_Å_of_the_guest_xyz": "C -0.90 0.92 -1.67; C 1.74 1.14 0.47; C 0.49 0.00 2.18; C 1.69 0.13 1.47; H 1.01 1.92 0.69; H 1.91 -1.27 -0.55; C -0.74 -1.88 1.45; H -2.37 0.48 0.73; H -1.97 0.69 -1.56; H -0.11 0.84 2.50; C -0.11 -2.64 0.53; H -0.58 0.53 -2.63; C -0.64 2.37 -1.54; C 0.21 -1.42 2.59; C -2.10 -1.47 1.61; C 2.34 -1.94 0.21; C -2.72 -0.31 1.39; H -0.60 -3.01 -0.36; C 2.51 -1.16 1.59; H 2.58 1.26 -1.51; C 2.79 1.63 -0.50; C 1.32 -2.91 0.87; C 1.51 -2.19 2.24; H -2.19 2.79 -0.19; C -1.36 3.20 -0.77; H 1.26 2.24 -2.47"}, "highest_top": {"distance_from_the_lowest_site_Å": 3.0, "film's_bonds_changed_since_then": {"made": {"C–C": 1}}, "neighbours_Å": "H 1.62, C 2.02, H 2.21, C 2.41", "guest's_Bader_charge_e": 0.92, "cell's_moment_μB": 4.0, "guest's_Hirshfeld_moment_μB": 3.74, "film's_strain_energy_eV": 3.23, "atoms_within_3.6_Å_of_the_guest_xyz": "H 1.02 -0.70 1.04; C 1.25 -1.57 -0.26; H -1.13 -1.39 1.30; H 0.69 2.24 0.03; C 0.41 2.11 1.08; H -0.74 1.01 -2.21; H 2.05 0.40 -1.56; H -1.61 -1.12 -1.75; C -1.89 -1.87 -1.02; H 0.37 -1.10 -2.63; C 2.40 -1.53 -1.01; H -2.93 -0.71 0.43; C 1.01 -3.02 0.18; C 1.65 1.92 1.98; H 2.58 1.72 -0.93; C -0.71 2.82 1.43; C 2.40 -0.47 -2.12; C 2.76 1.37 1.17; C -1.60 -2.15 1.95; C -0.15 1.47 -3.01; C -1.28 -3.05 -0.81; C 1.20 -0.62 -3.16; C -3.04 -1.69 -0.03"}, "hops": [{"top_eV": 2.46, "neighbours_at_the_top_Å": "H 1.62, C 2.02, H 2.21, C 2.41", "next_site_eV": 1.49, "neighbours_there_Å": "H 1.64, C 2.03, H 2.26, C 2.26, C 2.73", "guest_moves_Å": 3.4, "film's_largest_move_Å": 2.1, "lesser_sites_passed": 2}, {"top_eV": 2.2, "neighbours_at_the_top_Å": "H 1.68, C 1.99, H 2.24, C 2.29, C 2.42, C 2.47, C 2.49, C 2.56, C 2.58", "next_site_eV": 1.11, "neighbours_there_Å": "C 2.08, C 2.12, C 2.13, C 2.16, C 2.22", "guest_moves_Å": 1.9, "film's_largest_move_Å": 2.0, "lesser_sites_passed": 3}, {"top_eV": 2.07, "neighbours_at_the_top_Å": "H 1.73, C 2.04, C 2.06, C 2.18, C 2.20, C 2.43", "next_site_eV": 0.99, "neighbours_there_Å": "H 1.66, H 1.98, C 2.12, C 2.23, C 2.25", "guest_moves_Å": 2.4, "film's_largest_move_Å": 1.6}, {"top_eV": 2.29, "neighbours_at_the_top_Å": "H 1.64, H 2.03, C 2.11, H 2.12", "next_site_eV": 1.76, "neighbours_there_Å": "H 1.64, H 1.95, C 1.97, H 2.03, C 2.04, C 2.33", "guest_moves_Å": 1.9, "film's_largest_move_Å": 1.0}, {"top_eV": 2.4, "neighbours_at_the_top_Å": "H 1.77, C 1.96, H 1.98, H 2.03, C 2.09, C 2.49", "next_site_eV": 0.45, "neighbours_there_Å": "C 2.10, C 2.11, C 2.14, C 2.25", "guest_moves_Å": 3.0, "film's_largest_move_Å": 2.1, "lesser_sites_passed": 2}, {"top_eV": 2.28, "top_is": "the highest point of a pull or a band, as no saddle converged", "neighbours_at_the_top_Å": "H 1.68, C 2.26, C 2.27, C 2.36, C 2.38", "next_site_eV": 1.48, "neighbours_there_Å": "H 1.66, C 2.13, C 2.18, C 2.33, C 2.51", "guest_moves_Å": 3.1, "film's_largest_move_Å": 2.0, "lesser_sites_passed": 1}], "film's_bonds_changed_at_the_end": {"broken": {"C–H": 1}, "made": {"C–C": 1}}, "lasting_change_in_the_film_eV": 0.0}}, "cell 2": {"search": "8 paths that a learned potential proposed, 667 pulls (83 of them drawing together atoms of the film that had lost a bond) and 24 bands met 211 sites and 51 converged saddles, in 28,174 force calls, of which the last 4,079 gained little or nothing.", "r²SCAN": {"lowest_site": {"film's_bonds_changed": {"broken": {"C–C": 2, "C–H": 1}, "made": {"C–C": 3, "C–H": 1}}, "neighbours_Å": "C 2.01, C 2.06, C 2.07, C 2.08, H 2.15, C 2.20, C 2.66, C 2.74", "guest's_Bader_charge_e": 1.18, "cell's_moment_μB": 2.0, "guest's_Hirshfeld_moment_μB": 2.34, "highest_filled_level": {"over_the_film's_valence_edge_eV": 0.72, "share_on_the_guest": 0.22}, "lowest_empty_level": {"over_the_film's_valence_edge_eV": 1.83, "share_on_the_guest": 0.26}, "film's_strain_energy_eV": 1.26, "atoms_within_3.6_Å_of_the_guest_xyz": "C -1.56 -0.65 -1.09; C -0.69 1.68 -0.98; C -0.96 1.78 0.42; C 0.76 1.60 -1.09; H 0.62 -1.64 1.24; C -0.74 -1.83 -0.97; H 2.31 -0.24 -0.45; C 0.26 2.15 1.04; H 0.56 -0.34 -2.52; C 0.79 0.54 2.48; C -0.08 -1.75 2.09; C -0.19 -0.34 2.72; H -1.75 -0.30 -2.10; C 1.35 2.47 0.01; H 1.21 1.50 -2.06; H -1.40 1.71 -1.78; C -2.77 -0.63 -0.20; C -2.49 -1.01 1.27; C -1.43 -2.18 1.44; C -2.24 1.62 1.20; C -1.32 -2.90 0.03; C 3.22 -0.17 0.16; C -0.24 -2.26 -2.30; C 0.44 2.00 2.53; C -2.50 0.29 2.17; C 0.76 -1.32 -2.96; C 2.23 0.34 2.47; C 3.08 0.79 1.29; C -1.39 0.43 3.21; C 2.70 2.23 0.76"}, "highest_top": {"distance_from_the_lowest_site_Å": 9.9, "film's_bonds_changed_since_then": {"broken": {"C–C": 2, "C–H": 1}}, "neighbours_Å": "H 1.66, C 2.03, H 2.17", "guest's_Bader_charge_e": 0.99, "cell's_moment_μB": 4.0, "guest's_Hirshfeld_moment_μB": 3.77, "film's_strain_energy_eV": 3.78, "atoms_within_3.6_Å_of_the_guest_xyz": "H 1.50 -0.16 0.68; C -0.03 1.83 -0.88; H -0.94 1.27 1.49; H -1.03 -2.09 0.00; H 1.96 -0.60 -1.31; H 0.63 -0.10 2.39; H 0.70 -2.38 -0.25; C -1.26 1.54 -1.60; H 2.00 1.53 -0.87; C -0.29 2.14 1.56; C 1.27 1.92 -1.58; C -0.22 -2.83 0.14; C -0.33 2.85 0.22; H -0.28 -2.04 2.10; H -2.00 -1.21 -1.79; H 2.30 -1.80 1.22; C 2.15 -0.29 -2.35; H -1.93 -0.25 2.57; C 1.35 0.94 -2.78; C -1.31 0.93 -2.83; C -2.38 2.10 -0.83; C 0.07 -0.01 3.31; H -2.93 0.17 -1.70; C -0.03 0.42 -3.42; C -0.08 -3.02 1.66; C 0.21 -1.13 -3.38"}, "hops": [{"top_eV": 0.77, "neighbours_at_the_top_Å": "H 1.78, H 2.04, C 2.06, C 2.10, H 2.22, C 2.27, C 2.28, C 2.29", "next_site_eV": 0.78, "neighbours_there_Å": "H 1.70, C 2.06, H 2.07, C 2.08, C 2.09", "guest_moves_Å": 1.5, "film's_largest_move_Å": 0.6}, {"top_eV": 1.9, "neighbours_at_the_top_Å": "H 1.76, H 1.98, C 1.99, C 2.10, H 2.24, C 2.64", "next_site_eV": 1.0, "neighbours_there_Å": "H 1.65, H 1.78, C 1.99, C 2.04, H 2.06, H 2.25", "guest_moves_Å": 0.4, "film's_largest_move_Å": 1.7}, {"top_eV": 2.04, "neighbours_at_the_top_Å": "H 1.65, C 2.09, H 2.21, C 2.23, H 2.27, C 2.29", "next_site_eV": 1.31, "neighbours_there_Å": "H 1.69, C 2.12, C 2.21, C 2.33", "guest_moves_Å": 4.7, "film's_largest_move_Å": 4.3, "lesser_sites_passed": 1}, {"top_eV": 1.66, "top_is": "the highest point of a pull or a band, as no saddle converged", "neighbours_at_the_top_Å": "H 1.67, C 2.14, C 2.19, C 2.43", "next_site_eV": 1.09, "neighbours_there_Å": "H 1.69, C 2.10, H 2.19, C 2.20, C 2.21", "guest_moves_Å": 1.3, "film's_largest_move_Å": 0.8, "lesser_sites_passed": 1}, {"top_eV": 2.24, "neighbours_at_the_top_Å": "H 1.66, C 2.00, H 2.10, H 2.13, H 2.27, C 2.68", "next_site_eV": 1.58, "neighbours_there_Å": "H 1.63, C 1.93, H 1.94, H 2.03, C 2.05", "guest_moves_Å": 3.4, "film's_largest_move_Å": 3.5}, {"neighbours_at_the_top_Å": "H 1.66, C 2.03, H 2.17", "next_site_eV": 1.57, "neighbours_there_Å": "H 1.65, C 2.07, H 2.18, C 2.31", "guest_moves_Å": 1.6, "film's_largest_move_Å": 2.1}], "film's_bonds_changed_at_the_end": {"broken": {"C–C": 2, "C–H": 1}}, "lasting_change_in_the_film_eV": -0.27}}}, "doubts": ["Some of these results are doubtful; see the notes after them."], "notes_on_the_results": {"doubts": ["At the highest top in cell 2, the state in r²SCAN, r²SCAN+rVV10, PBEsol, HSE06 and DD-PBE0 has a moment of about 4 μB, but the structure was found with 2."]}, "run_times": ["further relaxations at one charge, in r²SCAN at the searches' cutoff, in our DFT code, 2 runs (151 atoms): 147 to 204 s each on one H100.", "a stretch of the search for hops, in r²SCAN at the searches' cutoff, in our DFT code, 5 runs (151 atoms): 226 to 4,227 s each on one H100.", "searches for saddles and their ends with a learned potential, and not DFT, 4 runs (151 atoms): 466 to 545 s each on one shared H100.", "saddles from proposed paths, in r²SCAN at the searches' cutoff, in our DFT code, 2 runs (151 atoms): 344 to 415 s each on one H100.", "single points in r²SCAN, with the search for lower states, in our DFT code, 7 runs (150 to 151 atoms): 310 to 711 s each on 8 vCPUs (AMD EPYC 9755).", "single points in r²SCAN, then r²SCAN+rVV10, then PBEsol, with the search for lower states, in our DFT code, 5 runs (151 atoms): 188 to 280 s each on 8 vCPUs (AMD EPYC 9755).", "single points in HSE06, then DD-PBE0, with the search for lower states, in our DFT code, 5 runs (151 atoms): 26 to 31 s each on one H100.", "relaxations of the film with the guest taken out, in r²SCAN at the searches' cutoff, in our DFT code, 2 runs (150 atoms): 233 to 326 s each on 4 vCPUs (AMD EPYC 9755).", "bands that could complete a lower chain, in r²SCAN at the searches' cutoff, in our DFT code (151 atoms): 124 s on one H100."]}